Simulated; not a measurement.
{"what": "The passage of one Sn atom through monolayer 1H-MoSe₂ with no defect.", "series": ["Metals through monolayer 1H-MoSe₂ with no defect (the metal changes)", "Sn through openings in monolayer 1H-MoSe₂ (the opening changes)", "Sn through sheets with no defect (the sheet changes)"], "method": "Plane-wave PAW DFT in our DFT code, with a smooth cutoff about 450 eV, Gaussian smearing of 0.01 eV, a dipole correction and a search for lower electronic states at each minimum and top. Structures, and every value that names no other method, are from r²SCAN+rVV10 on Γ alone, at its own lattice constant. The values of HSE06+rVV10, rev-vdW-DF2, RPBE are single points at those structures, and not their own minima or saddles. HSE06's rVV10 has our DFT code's own fitted damping. RPBE has no dispersion. Each value under energies includes the change that r²SCAN+rVV10 gave on a Γ-centred 3×3 k-mesh. The periodic cell is neutral, with one guest, and the sheet free-standing, with no substrate, metal film or field. Energies are static, with no zero-point or thermal terms, and with collinear spin and no spin–orbit coupling.", "search": "The learned potential PET-MAD-S 1.6 proposed the structures: it dropped the atom on up to ten spots of each face (or of one, where they're alike) and put it at 16 random places in the sheet, all within 2.5 Å of the cell's middle, and relaxed 8 ways through, of which 3 had their minima relaxed in DFT. The minima and tops given here were then relaxed in r²SCAN+rVV10, with every atom free and the cell fixed, the tops by a climbing elastic band. The atom was also dropped on any of the usual sites that those lacked in r²SCAN+rVV10 itself. The path is the lowest over all those hops, which may be joined through copies by symmetry. Hops that looked far lower than the highest weren't climbed. No path was tried on which the atom stays behind in place of one of the sheet's, so a lower route may exist.", "lab_check": "The barriers are unchecked, as we found no measured one for a metal's passage through a known opening. Against related measurements, mostly on supported sheets or bulk crystals, r²SCAN+rVV10 missed two of our marks. Taking a top under the free atom's energy plus 0.3 eV as passable, it gave 4 of 5 reported outcomes (3 of them inferred with DFT's help), but not the only one that was blocked, Au at bilayer silica. For K on graphene it gave a binding 46% (0.46 eV) stronger, and a height just over 7% lower, than those on graphite, against marks of 25% and 7%. It met our marks on 6 bond lengths in graphene's holes (1.2% off on average; 4 are EXAFS fits of N-doped carbon powders) and on adatoms' sites and magnetism (5 of 6 right, but not Co's site).", "known_errors": "The search can miss a lower path or minimum. A second one, with other random starts and twice the effort, moved 5 of 58 random cases' barriers by over 0.1 eV: one down by 0.4 eV (53%), and four up by 8 to 14%. Another learned potential led DFT to a barrier over 0.1 eV lower in 2 of 27 (by 4 to 5%), and to such a deeper minimum in 1 of 28 (by 7% of its binding). Cells about twice as large moved 10 barriers by 0.05 eV on average (1.5% of their mean, but 45% of the smallest), and their binding energies by up to 7%, though the cases that depend most on the k-mesh weren't among them. In 4 cases VASP, on the same structures, differed by up to 0.02 eV in the barrier (at most 8%) and up to 0.13 eV in the binding energy (29% of that one).", "definitions": "A minimum counts if the guest has pulled none of the sheet's atoms from its place, or else only where no other was found. A landing is the lowest such one that an atom dropped from that side relaxed into, which can lie within the sheet, or at which the proposed paths stopped at over 2.2 Å from the middle on that side, if the way from there has the same top. A barrier is the path's top over that landing, so it leaves out the energy to get away again afterwards. The binding energy is the free atom's and the empty sheet's, less that of the deepest minimum that counts, which needn't lie on the path. A height is over the sheet's middle plane, as that lies about the atom. The solid metal is β-Sn.", "empty_sheet": {"cell": "Mo27Se54", "unstrained_lattice_constant_A": 3.304, "faces_are_alike": true, "widest_straight_channel_radius_to_the_nuclei_A": 1.91, "cell_moment_muB": {"r²SCAN+rVV10": 0.0, "HSE06+rVV10": 0.0, "rev-vdW-DF2": 0.0, "RPBE": 0.0}, "highest_filled_and_lowest_empty_level_from_the_upper_vacuum_eV": {"r²SCAN+rVV10": [-5.58, -4.01], "HSE06+rVV10": [-5.81, -3.87]}}, "free_atom_moment_muB": {"r²SCAN+rVV10": 2.0, "HSE06+rVV10": 2.0, "rev-vdW-DF2": 2.0, "RPBE": 2.0}, "outcome": "In r²SCAN+rVV10 the cell's moment is 2 μB at the upper landing and 0 at the top, so the barrier assumes that the spin changes freely on the way.", "energies": {"barrier_from_above_eV": {"r²SCAN+rVV10": 4.24, "HSE06+rVV10": 3.7, "rev-vdW-DF2": 4.24, "RPBE": 4.61}, "binding_energy_eV": {"r²SCAN+rVV10": 1.12, "HSE06+rVV10": 1.11, "rev-vdW-DF2": 1.11, "RPBE": 0.58}, "top_over_the_free_atom_eV": {"r²SCAN+rVV10": 3.13, "HSE06+rVV10": 2.59, "rev-vdW-DF2": 3.13, "RPBE": 4.03}, "deepest_minimum_over_the_solid_metal_eV": {"r²SCAN+rVV10": 2.27}, "top_over_the_solid_metal_eV": {"r²SCAN+rVV10": 6.52}}, "agreement": {"barrier_from_above": "The 4 functionals span 0.91 eV (21% of r²SCAN+rVV10's value), and agree on the sign.", "binding_energy": "The 4 functionals span 0.54 eV (48% of r²SCAN+rVV10's value), and agree on the sign.", "top_over_the_free_atom": "The 4 functionals span 1.44 eV (46% of r²SCAN+rVV10's value), and agree on the sign."}, "rates": {"about": "log₁₀ of the passages a second of an atom at the upper landing, by Arrhenius's law with an assumed, and not calculated, attempt frequency of 10¹³ per second. It leaves out getting away on the far side, and the atom's leaving by easier ways.", "at_100_C": {"r²SCAN+rVV10": -44.3, "HSE06+rVV10": -37.0, "rev-vdW-DF2": -44.3, "RPBE": -49.3, "spread_in_decades": 12.3}, "at_400_C": {"r²SCAN+rVV10": -18.7, "HSE06+rVV10": -14.7, "rev-vdW-DF2": -18.7, "RPBE": -21.5, "spread_in_decades": 6.8}}, "landing_from_above": {"height_A": 4.28, "nearest_neighbours_A": {"Se": [2.65]}, "guest_hirshfeld_moment_muB": 1.36, "guest_bader_charge_e": 0.25, "largest_move_of_a_sheet_atom_A": 0.04, "cell_moment_muB": {"r²SCAN+rVV10": 2.0, "HSE06+rVV10": 2.0, "rev-vdW-DF2": 2.0, "RPBE": 2.0}, "highest_filled_and_lowest_empty_level_from_the_upper_vacuum_eV": {"r²SCAN+rVV10": [-4.65, -3.96], "HSE06+rVV10": [-4.79, -3.82]}}, "top_of_the_path": {"height_A": 0.88, "nearest_neighbours_A": {"Se": [2.44, 2.54], "Mo": [2.54, 2.75, 2.88]}, "guest_hirshfeld_moment_muB": 0.0, "guest_bader_charge_e": 0.75, "sheet_bonds_opened": ["Mo–Se from 2.53 to 3.31 Å", "Mo–Se from 2.53 to 4.58 Å", "Mo–Se from 2.53 to 3.42 Å"], "sheet_bonds_made": ["Mo–Se from 4.16 to 2.86 Å", "Mo–Se from 4.16 to 2.72 Å"], "largest_move_of_a_sheet_atom_A": 1.4, "cell_moment_muB": {"r²SCAN+rVV10": 0.0, "HSE06+rVV10": 0.0, "rev-vdW-DF2": 0.0, "RPBE": 0.0}, "highest_filled_and_lowest_empty_level_from_the_upper_vacuum_eV": {"r²SCAN+rVV10": [-4.93, -4.24], "HSE06+rVV10": [-5.2, -4.19]}, "energy_of_bending_the_sheet_alone_eV": 7.05}, "path": {"about": "From above to below, in r²SCAN+rVV10, without the finer mesh. Energies count from the landing from above, and the images' include the smearing's entropy.", "steps": [{"minimum_eV": 0.0, "height_A": 4.28, "nearest_neighbours_A": {"Se": [2.65]}}, {"hop": "climbed", "top_eV": 4.21, "images_height_A": [4.28, 4.08, 3.31, 2.57, 1.82, 1.28, 0.88, 0.39, -0.0], "images_eV": [0.0, 0.11, 0.94, 2.83, 3.53, 3.92, 4.21, 3.3, 2.99], "images_cell_moment_muB": [2.0, 2.0, 2.0, 2.0, 0.0, 0.0, 0.0, 0.0, 0.0]}, {"minimum_eV": 2.99, "height_A": -0.0, "nearest_neighbours_A": {"Se": [2.48, 2.48], "Mo": [2.5, 2.81, 2.81]}}, {"hop": "a copy of another by symmetry", "top_eV": 4.21, "images_height_A": [0.0, -0.39, -0.88, -1.28, -1.82, -2.57, -3.31, -4.08, -4.28], "images_eV": [2.99, 3.3, 4.21, 3.92, 3.53, 2.83, 0.94, 0.11, 0.0], "images_cell_moment_muB": [0.0, 0.0, 0.0, 0.0, 0.0, 2.0, 2.0, 2.0, 2.0]}, {"minimum_eV": 0.0, "height_A": -4.28, "nearest_neighbours_A": {"Se": [2.65]}}], "higher_paths_tops_eV": [4.48]}, "structures": {"about": "Cartesian positions in Å, from r²SCAN+rVV10, of the guest and of 24 of the sheet's atoms about its way.", "cell": [[14.866, 8.583, 0.0], [-14.866, 8.583, 0.0], [0.0, 0.0, 17.0]], "empty": ["Mo 3.30 1.91 0.00", "Se -3.30 3.81 1.66", "Se -3.30 3.81 -1.66", "Mo 0.00 1.91 0.00", "Se 1.65 0.95 1.66", "Se 1.65 0.95 -1.66", "Mo -1.65 4.77 0.00", "Se 0.00 3.81 1.66", "Se 0.00 3.81 -1.66", "Mo 1.65 4.77 0.00", "Se 3.30 3.81 1.66", "Se 3.30 3.81 -1.66", "Mo 0.00 -3.81 0.00", "Mo -1.65 -0.95 0.00", "Se 0.00 -1.91 1.66", "Se 0.00 -1.91 -1.66", "Mo 1.65 -0.95 0.00", "Se 3.30 -1.91 1.66", "Se 3.30 -1.91 -1.66", "Se -3.30 -1.91 1.66", "Se -3.30 -1.91 -1.66", "Mo -3.30 1.91 0.00", "Se -1.65 0.95 1.66", "Se -1.65 0.95 -1.66"], "landing_from_above": ["Sn -1.64 0.95 4.27", "Mo 3.31 1.91 0.00", "Se -3.31 3.81 1.66", "Se -3.31 3.82 -1.67", "Mo 0.03 1.92 -0.01", "Se 1.65 0.96 1.66", "Se 1.66 0.95 -1.67", "Mo -1.65 4.76 0.00", "Se 0.00 3.81 1.66", "Se 0.00 3.82 -1.67", "Mo 1.65 4.77 0.00", "Se 3.30 3.82 1.66", "Se 3.31 3.82 -1.66", "Mo 0.00 -3.82 0.00", "Mo -1.65 -0.99 -0.01", "Se 0.00 -1.91 1.66", "Se 0.01 -1.92 -1.67", "Mo 1.65 -0.95 0.00", "Se 3.30 -1.90 1.66", "Se 3.30 -1.91 -1.65", "Se -3.30 -1.91 1.66", "Se -3.31 -1.92 -1.67", "Mo -3.33 1.92 -0.01", "Se -1.65 0.95 1.62", "Se -1.65 0.95 -1.65"], "top_of_the_path": ["Sn -0.08 0.89 1.06", "Mo 3.53 1.71 -0.01", "Se -3.30 3.90 1.67", "Se -3.32 3.73 -1.63", "Mo 1.12 2.71 -0.26", "Se 2.23 0.67 2.09", "Se 1.80 0.70 -1.60", "Mo -1.70 4.87 -0.08", "Se 0.01 4.05 1.56", "Se -0.03 4.11 -1.89", "Mo 1.57 5.20 -0.12", "Se 3.13 3.80 1.46", "Se 3.18 3.76 -1.69", "Mo -0.03 -3.85 0.10", "Mo -1.82 -1.08 0.25", "Se -0.01 -2.06 1.85", "Se -0.04 -1.88 -1.43", "Mo 1.78 -1.13 0.20", "Se 3.48 -2.08 1.75", "Se 3.32 -1.98 -1.60", "Se -3.50 -2.07 1.80", "Se -3.32 -1.90 -1.57", "Mo -3.45 1.91 0.16", "Se -2.23 0.78 2.19", "Se -1.64 0.96 -1.29"]}, "run_times": ["relaxation with r²SCAN+rVV10 in our DFT code (3 atoms): 7 s on 8 vCPUs (AMD EPYC).", "starting structures, relaxed by the learned potential PET-MAD-S 1.6 (81 atoms): 41 s on 4 vCPUs (AMD EPYC).", "r²SCAN+rVV10 relaxations in our DFT code, with searches for lower electronic states, 9 runs (81 to 82 atoms): 140 to 946 s each on 16 vCPUs (AMD EPYC, Intel Xeon).", "a search for resting places and paths, by the learned potential PET-MAD-S 1.6 (82 atoms): 1,432 s on 8 vCPUs (AMD EPYC).", "r²SCAN+rVV10 climbing elastic band in our DFT code, with a search for lower electronic states at its top, 8 runs (82 atoms): 603 to 4,551 s each on 16 vCPUs (AMD EPYC, Intel Xeon).", "single points in our DFT code, with searches for lower electronic states, by r²SCAN+rVV10, rev-vdW-DF2, RPBE, 4 runs (1 to 82 atoms): 136 to 1,351 s each on 16 vCPUs (AMD EPYC, Intel Xeon).", "HSE06+rVV10 single point in our DFT code, started from r²SCAN+rVV10's, with searches for lower electronic states, 3 runs (1 to 82 atoms): 23 to 61 s each on one H200.", "single points in our DFT code, with searches for lower electronic states, by r²SCAN+rVV10 (81 atoms): 213 s on 16 vCPUs (AMD EPYC).", "HSE06+rVV10 single point in our DFT code, started from r²SCAN+rVV10's, with searches for lower electronic states (81 atoms): 45 s on one H100.", "r²SCAN+rVV10 relaxation of the solid metal in our DFT code (2 atoms): 20 s on 8 vCPUs (AMD EPYC)."]}